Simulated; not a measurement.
{"material": "amorphous Si₂₈Ge₈Te₆₄", "family": "selector and phase-change alloys", "design": {"base": "Te", "second": "Si", "second_percent": 28, "third": "Ge", "third_percent": 8, "fourth": null, "fourth_percent": 0}, "nominal_atomic_percent": {"Ge": 8.0, "Si": 28.0, "Te": 64.0}, "method": "One cell of this glass, which learned potentials quenched from the melt and DFT then relaxed. One cell's values scatter about the glass's. The melts were cooled under a load, which was chosen to bring six trial glasses near their measured densities. So fast a quench leaves more disorder than a real glass has, and the composition may really crystallise or unmix. VASP then calculated the cells in r²SCAN+rVV10 at one k-point, without spin. A cell counts as relaxed if no force is over 0.15 eV/Å. A learned potential proposes how the ions follow a strain or a field, and directions in which it slides are pinned. That can leave one cell's modulus a fifth too high. The moduli are Voigt's averages, an upper bound. Neighbours are counted within 0.4 Å of the sum of their covalent radii but not across four-membered rings, and their means are over the atoms. The mean bond length averages each kind of bond's median. The formation energy is from the elements' crystals and molecules, whose runs had their own cutoff and k-meshes, with no correction. The electrons' responses are plain r²SCAN's. The spectrum is of independent electrons on a finer mesh, with the empty bands raised by HSE06's shift. Tauc's line is fitted where α is 100,000 to 400,000 per cm. The index is at 1550 nm, from that spectrum alone. The index leaves out the defects' absorption, below the Tauc gap or under 0.25 eV in r²SCAN. A nearly gapless cell's index can be a fifth from the others'.", "check_against_measurements": {"summary": "Against measurements on chalcogenide films and glasses, this method's mean error, and its root-mean-square error in a change, were: density 3% low and 4% (32 cases, and 1 with no value); Young's modulus 14% low and 20% (32 cases); index 7% high and 11% (18 cases); dielectric constant κ 4% high and 24% (8 cases, and 2 with no value); Tauc gap 22% low and 29% (27 cases). Over amorphous materials of all sorts, they were 1% high and 2% for 50 bond lengths, and 1% high and 13% for 53 coordination numbers. Between like materials the Tauc gap did no better than predicting no change. There were too few cases to judge dielectric constant κ. No formation energy or thermal conductivity was compared.", "properties": {"density": {"bar": "met", "least_change_taken_as_resolved": "10%"}, "Young's modulus": {"bar": "missed, with an error in a change of 20%, against a bar of 13% and 44% for predicting no change", "least_change_taken_as_resolved": "22%"}, "refractive index": {"bar": "missed, with an error in a change of 11%, against a bar of 3.5% and 22% for predicting no change", "least_change_taken_as_resolved": "13%"}, "mean bond length": {"bar": "missed, with an error in a change of 2.7% among films, against a bar of 2% and 22% for predicting no change", "least_change_taken_as_resolved": "4%"}, "mean coordination number": {"bar": "missed, with an error in a change of 13% (15% among films), against a bar of 10% and 69% for predicting no change", "least_change_taken_as_resolved": "17%"}}, "failed": {"Tauc gap, between like materials": "an error in a change of 29%, against a bar of 9% and 24% for predicting no change"}}, "atoms_in_the_cell": {"Ge": 8, "Si": 28, "Te": 64}, "density_g_per_cm3": 4.365, "youngs_modulus_gpa": 13.752, "mean_coordination": 2.72, "mean_bond_length_angstrom": 2.555, "formation_energy_ev_per_atom": 0.022, "bulk_modulus_gpa": 11.249, "shear_modulus_gpa": 5.304, "failures": [], "structure_from_the_learned_potential": {"cubic_cell_side_angstrom": 15.315, "positions_angstrom": {"Ge": [[9.418, 0.542, 14.71], [6.827, 1.419, 14.65], [13.131, 3.237, 14.025], [7.453, 3.467, 4.401], [1.761, 11.785, 3.777], [14.156, 0.025, 10.308], [13.998, 1.068, 6.718], [7.872, 10.285, 4.829]], "Si": [[11.102, 8.258, 3.977], [9.581, 0.656, 2.961], [4.438, 4.341, 2.127], [10.176, 0.436, 10.764], [2.014, 14.673, 1.005], [14.052, 7.984, 6.051], [8.383, 9.016, 1.549], [5.93, 0.37, 3.182], [14.397, 11.821, 12.281], [9.212, 9.182, 11.217], [2.1, 5.729, 0.379], [11.141, 2.95, 5.509], [4.16, 14.201, 3.111], [4.248, 12.856, 9.959], [10.812, 2.627, 11.492], [6.023, 3.144, 11.842], [2.048, 3.313, 8.955], [12.904, 9.191, 11.979], [1.105, 6.605, 7.624], [13.728, 11.615, 4.165], [7.478, 3.016, 9.964], [1.946, 0.12, 8.755], [14.984, 6.603, 13.898], [4.041, 4.609, 9.003], [6.221, 11.173, 8.345], [10.172, 10.417, 3.935], [7.655, 9.353, 8.481], [14.412, 9.34, 4.164]], "Te": [[7.64, 8.132, 6.293], [1.86, 1.629, 10.818], [7.232, 12.386, 6.299], [4.938, 1.916, 1.318], [11.75, 14.593, 9.21], [1.931, 4.289, 2.448], [4.603, 5.938, 0.181], [5.768, 5.398, 3.976], [10.479, 2.957, 14.017], [0.394, 13.518, 8.898], [13.322, 2.957, 11.417], [10.049, 10.924, 1.475], [6.709, 12.524, 10.385], [12.841, 5.713, 14.839], [13.197, 10.484, 14.116], [12.477, 3.613, 3.472], [7.218, 7.819, 10.415], [13.591, 12.724, 1.858], [2.057, 0.288, 3.337], [9.985, 14.195, 12.751], [14.233, 14.221, 12.791], [4.237, 13.524, 0.628], [3.724, 10.803, 8.55], [5.164, 0.891, 12.562], [10.282, 0.567, 5.367], [14.091, 1.462, 4.036], [7.312, 3.924, 13.847], [1.596, 1.143, 14.618], [9.311, 6.953, 2.767], [0.88, 7.944, 0.336], [13.015, 11.054, 10.291], [0.926, 12.315, 1.087], [12.633, 3.221, 7.495], [7.817, 14.206, 2.467], [2.911, 13.237, 12.096], [8.731, 2.913, 2.197], [8.613, 10.591, 13.246], [14.368, 1.629, 0.374], [11.287, 15.312, 1.26], [1.508, 1.864, 6.884], [0.342, 5.046, 9.464], [11.568, 7.64, 6.398], [0.13, 12.818, 5.516], [14.953, 7.761, 11.65], [1.481, 10.856, 12.095], [1.589, 9.192, 3.863], [9.556, 4.439, 10.266], [0.062, 5.922, 5.43], [6.338, 9.897, 2.764], [6.248, 3.973, 7.967], [4.159, 12.295, 4.694], [6.091, 1.458, 5.398], [4.387, 5.038, 11.461], [13.107, 8.047, 2.456], [11.512, 12.08, 5.276], [0.008, 8.836, 8.065], [3.636, 6.687, 7.614], [11.041, 7.534, 11.712], [8.112, 0.693, 9.3], [9.225, 4.518, 5.992], [1.221, 4.662, 13.564], [9.756, 10.596, 9.192], [7.653, 8.333, 14.536], [4.349, 14.869, 8.426]]}}, "structure_relaxed_by_dft": {"cubic_cell_side_angstrom": 15.364, "positions_angstrom": {"Ge": [[9.514, 0.239, 14.694], [6.881, 1.226, 14.788], [13.174, 3.167, 14.186], [7.463, 3.522, 4.399], [1.818, 11.79, 3.726], [14.205, 15.332, 10.409], [14.062, 1.14, 6.945], [8.003, 10.377, 4.857]], "Si": [[11.18, 8.35, 3.964], [9.578, 0.698, 2.946], [4.397, 4.383, 2.187], [10.289, 0.395, 10.741], [2.083, 14.808, 0.917], [14.135, 8.079, 6.088], [8.451, 9.097, 1.543], [5.903, 0.462, 3.178], [14.436, 11.82, 12.353], [9.159, 9.291, 11.341], [2.044, 5.71, 0.347], [11.133, 2.946, 5.547], [4.168, 14.304, 3.061], [4.215, 12.934, 9.846], [10.864, 2.576, 11.58], [6.058, 3.001, 11.9], [2.072, 3.372, 8.964], [12.821, 9.207, 12.127], [1.131, 6.687, 7.78], [13.875, 11.656, 4.159], [7.519, 3.003, 10.033], [1.925, 0.174, 8.614], [14.895, 6.611, 13.929], [4.068, 4.63, 9.117], [6.237, 11.189, 8.304], [10.269, 10.508, 3.9], [7.675, 9.383, 8.487], [14.524, 9.39, 4.189]], "Te": [[7.8, 8.183, 6.295], [1.842, 1.602, 10.733], [7.336, 12.435, 6.341], [4.964, 2.027, 1.342], [11.86, 14.636, 9.135], [1.876, 4.354, 2.474], [4.552, 5.843, 0.134], [5.819, 5.489, 3.941], [10.536, 2.728, 14.142], [0.341, 13.625, 8.817], [13.409, 2.854, 11.579], [10.109, 10.998, 1.421], [6.669, 12.596, 10.33], [12.752, 5.714, 14.874], [13.303, 10.477, 14.242], [12.584, 3.466, 3.542], [7.199, 7.911, 10.465], [13.786, 12.769, 1.861], [2.023, 0.275, 3.281], [10.299, 14.093, 12.641], [14.324, 14.208, 12.912], [4.317, 13.665, 0.561], [3.722, 10.862, 8.468], [5.279, 0.725, 12.598], [10.107, 0.615, 5.392], [13.968, 1.191, 4.236], [7.387, 3.74, 13.884], [1.601, 1.207, 14.592], [9.435, 7.018, 2.688], [0.848, 7.943, 0.258], [12.871, 11.104, 10.462], [1.045, 12.407, 1.01], [12.571, 3.276, 7.557], [7.795, 14.323, 2.466], [2.886, 13.246, 11.992], [8.77, 2.974, 2.204], [8.508, 10.768, 13.31], [14.413, 1.467, 0.392], [11.362, 15.329, 1.33], [1.518, 2.044, 6.841], [0.323, 5.055, 9.529], [11.652, 7.737, 6.394], [0.252, 12.859, 5.523], [14.825, 7.733, 11.673], [1.444, 10.874, 11.95], [1.655, 9.205, 3.853], [9.573, 4.439, 10.464], [0.16, 6.028, 5.54], [6.448, 9.993, 2.799], [6.273, 4.005, 8.058], [4.203, 12.346, 4.606], [6.022, 1.55, 5.41], [4.39, 4.891, 11.602], [13.223, 8.069, 2.496], [11.63, 12.212, 5.174], [15.347, 8.911, 8.154], [3.658, 6.788, 7.857], [10.892, 7.608, 12.028], [8.22, 0.717, 9.304], [9.249, 4.59, 5.965], [1.101, 4.665, 13.596], [9.735, 10.649, 9.279], [7.488, 8.565, 14.632], [4.304, 14.911, 8.243]]}}, "run_times": ["melt and quench on a learned NEP in LAMMPS, and an anneal on PET-MAD-S 1.6, 6 runs (100 atoms): 1,116 to 1,508 s each on 4 vCPUs (AMD EPYC).", "r²SCAN+rVV10 relaxation in VASP, 6 runs (100 atoms): 531 to 3,030 s each on 16 vCPUs (AMD EPYC).", "r²SCAN response to a field in VASP, 3 runs (100 atoms): 2,436 to 4,032 s each on 16 vCPUs (AMD EPYC).", "r²SCAN+rVV10 force constants in VASP, 3 runs (100 atoms): 727 to 1,371 s each on 16 vCPUs (AMD EPYC).", "r²SCAN+rVV10 elastic constants in VASP, 6 runs (100 atoms): 786 to 2,058 s each on 16 vCPUs (AMD EPYC, Intel Xeon).", "HSE06 levels in VASP, 4 runs (100 atoms): 161 to 277 s each on 16 vCPUs (AMD EPYC, Intel Xeon).", "r²SCAN optical spectrum in VASP, 4 runs (100 atoms): 518 to 1,122 s each on 16 vCPUs (AMD EPYC, Intel Xeon).", "r²SCAN response to a field in VASP, with no result: 148 s on 16 vCPUs (AMD EPYC)."]}